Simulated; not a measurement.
{"step": "SiH3I* → SiH2I* + H*", "face": "TiSi(210)", "about": "Part of a network of reactions for the thermal atomic layer deposition of TiSi on itself. The slab was cut from the crystal at rev-vdW-DF2's lattice (a = 6.520, b = 3.632, c = 4.994 Å), and is 8.2 Å thick, with its lowest 56% of atoms held and Si outermost. In rev-vdW-DF2 it had the lowest surface energy of 38 endings of 9 low-index faces that aren't polar, each in its smallest cell, at chemical potentials midway between those of the film's equilibria with its two neighbouring solids. In rev-vdW-DF2's tests of this slab with Cl, CO and an adatom, a finer k-mesh than the energies' moved an energy of adsorption by up to 0.005 eV (0.3%), a wider cell (where the site was the same) by 0.006 eV (0.4%), and more held layers by 0.03 eV (1.6%), where the percentages are of those energies' mean size.", "method": "Plane-wave PAW DFT in our DFT code. rev-vdW-DF2 made the structures and vibrations, from starts that learned potentials proposed, and r²SCAN+rVV10, optB88-vdW and RPBE are single points on those structures. optB88-vdW is close kin to rev-vdW-DF2, so their agreement shows little, and RPBE has no dispersion, so it binds large fragments too weakly. A star marks what is adsorbed. Each fragment is alone in its cell on a clean face, where a film that grows is crowded and rough. Energies are electronic, with no zero-point energy unless they say so. The slab is Ti32Si32, with its lowest 36 atoms held, in a cell of 0.97 nm² by 25 Å, with a dipole correction. Its k-mesh is 2×2 shifted for structures and 3×3 shifted for energies, which are extrapolated from a Gaussian smearing of 0.2 eV. Each energy had a search for lower electronic states. rev-vdW-DF2's also tested for a magnet, and the other methods have spin only where it found one. Wavenumbers are with the slab held still, so by the reduced mass the stretch of a bond to one of its atoms is too low, by up to about half where that atom is much the lighter. Reactants and products are each at their lowest found, and apart, from runs that aren't among those timed here. For a metal complex that any cycle doses, a whole silane, H2, O2, O3 and N2O, that is only among the forms in which it lands from the gas. Free molecules and solids were relaxed in rev-vdW-DF2 too, in cells and meshes of their own, and each method has one cutoff for them and the slab. Atoms count as bonded within 1.22 times the sum of their covalent radii plus 0.1 Å, and hollows of different stacking aren't told apart.", "search": "The learned potential PET-MAD began 18 scans and 40 guesses with the bonds half made, and refined the lowest, which it also tried at 24 other places. Another learned potential climbed from 32 copies of the lowest tops. DFT tried 3 of the lowest paths, and a lower one may exist. Moves between sites and conformers are taken to be faster than the step. One calculator jumped between all these structures, which is the likely cause of any warning on its trajectory's energy.", "known_errors": ["Against 15 barriers of small molecules on Ru, Rh, Ir and NiAl, derived from measurements (three are those of functionals that match molecular beams, one of them RPBE), the mean absolute error was 0.41 eV (46% of the mean size) in rev-vdW-DF2, 0.50 (55%) in r²SCAN+rVV10, 0.35 (39%) in optB88-vdW and 0.16 (18%) in RPBE. On average rev-vdW-DF2 put the 7 from the gas 0.56 eV (77%) too low, the 5 splittings on the surface 0.29 eV (31%) too low and the 3 recombinations 0.28 eV (22%) too high. In rev-vdW-DF2, 29 differences between them of over 0.2 eV (0.87 on average) were 58% off, and 86% had the right sign. So rev-vdW-DF2 missed our pass mark (0.2 eV and 25%, with differences under 50% off and 85% right in sign). RPBE met it. Trends between faces are barely tested. No measured case had a halogen, a precursor or a large ligand, or was on Mo or a silicide.", "A random 162 steps were searched again on PET-MAD alone, about three times as hard and from another seed. In rev-vdW-DF2 its top was over 0.1 eV lower (about 14% of a typical barrier) in 24, and that much higher in 11. Only 10 of the lower ones were converged saddles that lead to the products, and those were at most 0.5 eV lower.", "As a test of the program alone, VASP made r²SCAN+rVV10 single points on the same structures for 1099 steps of smaller fragments without spin. Its barriers differed from our DFT code's by a mean 0.004 eV (0.6% of their mean size), and by at most 0.03."], "outcome": "The top is a saddle that was converged on DFT's forces, with a negative curvature along its mode. DFT relaxations from its two sides gave the structures before and after it. Those could stop at 0.05 eV/Å, so either may be a shelf and no true minimum.", "top_above_the_reactants_eV": {"rev-vdW-DF2": 0.18, "r²SCAN+rVV10": 0.22, "optB88-vdW": 0.19, "RPBE": 0.18, "range": "0.04 eV, 21% of their mean size (0.04 eV without RPBE)"}, "top_above_the_free_molecule_eV": {"rev-vdW-DF2": -1.61, "r²SCAN+rVV10": -1.6, "optB88-vdW": -1.49, "RPBE": -0.58, "range": "1.03 eV, 78% of their mean size (0.12 eV without RPBE)", "signs": "agree"}, "reaction_energy_eV": {"rev-vdW-DF2": 0.04, "r²SCAN+rVV10": 0.08, "optB88-vdW": 0.03, "RPBE": 0.06, "range": "0.05 eV, of values near zero (0.05 eV without RPBE)", "signs": "too near zero to tell"}, "rates": {"about": "By transition-state theory, at kT/h over the highest in free energy of the top and the two sides, with no tunnelling, diffusion or count of equivalent paths. Where two fragments meet, a constant is per site, and is to be multiplied by both coverages. The adsorbate's atoms vibrate harmonically on a rigid slab, with imaginary modes and those under 50 cm⁻¹ raised to that, which understates the entropy of what is loosely bound.", "°C": [200, 300, 400], "forward": {"rev-vdW-DF2_zero_point_change_to_the_top_eV": -0.07, "rev-vdW-DF2_prefactor_over_the_top_at_300_°C_per_s": "1.0e+13", "log10_rate_constant_per_s": {"rev-vdW-DF2": [11.8, 12.1, 12.3], "r²SCAN+rVV10": [11.4, 11.7, 12.0], "optB88-vdW": [11.7, 12.0, 12.2], "RPBE": [11.8, 12.1, 12.3], "range": [0.4, 0.4, 0.3], "range_without_RPBE": [0.4, 0.4, 0.3]}}, "backward": {"rev-vdW-DF2_zero_point_change_to_the_top_eV": -0.04, "rev-vdW-DF2_prefactor_over_the_top_at_300_°C_per_s": "7.3e+12", "log10_rate_constant_per_s": {"rev-vdW-DF2": [11.7, 11.9, 12.1], "r²SCAN+rVV10": [11.7, 11.9, 12.1], "optB88-vdW": [11.5, 11.7, 12.0], "RPBE": [11.9, 12.1, 12.3], "range": [0.4, 0.4, 0.3], "range_without_RPBE": [0.2, 0.2, 0.1]}}, "from_the_gas": {"about": "Of an ideal gas that is trapped at every collision, and then either leaves or takes this step, on 15 sites a nm².", "collisions_per_site_and_s_at_10_Pa": [6400.0, 5800.0, 5400.0], "log10_chance_per_collision": {"rev-vdW-DF2": [0.0, 0.0, 0.0], "r²SCAN+rVV10": [0.0, 0.0, 0.0], "optB88-vdW": [0.0, 0.0, 0.0], "RPBE": [0.0, 0.0, -0.1], "range": [0.0, 0.0, 0.1], "range_without_RPBE": [0.0, 0.0, 0.0]}}}, "in_rev-vdW-DF2": {"apart": {"SiH3I*": "Si to 1 Si and 2 Ti; H to 1 Ti (×2); I to 1 Ti", "H*": "H to 1 Si and 2 Ti", "SiH2I*": "Si to 1 Si and 2 Ti; H to 1 Ti; I to 1 Ti"}, "along_the_path": {"before": {"eV_against_the_top_on_the_structures_mesh": -0.18, "parting_Si1–H2_Å": 1.64, "bonded": "Si to 1 Si and 2 Ti; H to 1 Ti (×2); I to 1 Ti"}, "top": {"eV_against_the_top_on_the_structures_mesh": 0.0, "parting_Si1–H2_Å": 1.96, "bonded": "Si to 1 Si and 2 Ti; H to 1 Ti (×2); I to 1 Ti"}, "after": {"eV_against_the_top_on_the_structures_mesh": -0.15, "parting_Si1–H2_Å": 2.66, "bonded": "Si to 1 Si and 2 Ti; H to 1 Si and 2 Ti; H to 1 Ti; I to 1 Ti"}}, "at_the_top": {"bonds_to_the_slab_Å": {"Si1–Ti(s)": [2.49, 2.73], "Si1–Si(s)": [2.67], "H2–Ti(s)": [1.82], "H3–Ti(s)": [1.96], "I5–Ti(s)": [2.88]}, "own_bonds_Å": {"Si1–H3": 1.62, "Si1–H4": 1.5, "Si1–I5": 2.78}, "bader_charge_e": -0.87, "bader_charges_e": {"Si1": 1.26, "H2": -0.41, "H3": -0.63, "H4": -0.62, "I5": -0.46}, "work_function_eV": {"clean": 4.59, "with_it": 4.76}, "d_band_centre_of_the_bonded_atoms_when_clean_eV": 1.03, "largest_move_of_a_slab_atom_Å": 0.2, "wavenumbers_cm-1": "567i 40 58 87 159 204 291 510 610 634 703 1156 1427 1494 2126", "structure_Å": "Si1 0.00 0.00 1.46; H2 1.25 1.33 0.75; H3 -0.69 -1.46 1.54; H4 0.78 -0.02 2.73; I5 -2.24 1.29 2.47; Ti(s) 0.36 0.98 -0.80; Ti(s) -0.31 -2.08 -0.28; Si(s) 1.95 -1.00 -0.05; Ti(s) -2.57 2.27 -0.22"}}, "doubts": ["Some of these results are doubtful; see the notes after them."], "notes_on_the_results": {"doubts": ["On PET-MAD the molecule broke as it landed in 14 of 40 tries, so it probably also has a faster way to split than this one."]}, "run_times": ["a search for a fragment's poses with the learned potential PET-MAD (69 atoms): 359 s on 16 vCPUs (Intel Xeon).", "a search for a step's saddles with the learned potential PET-MAD (69 atoms): 512 s on 16 vCPUs (Intel Xeon).", "rev-vdW-DF2 search for a saddle and its ends in our DFT code, with the learned potential PET-MAD choosing the steps (69 atoms): 537 s on 16 vCPUs (AMD EPYC).", "rev-vdW-DF2 relaxation of a slab in our DFT code (64 atoms): 52 s on 16 vCPUs (Intel Xeon).", "rev-vdW-DF2 single point on a slab in our DFT code, with a search for lower electronic states, 3 runs (64 to 69 atoms): 60 to 227 s each on 16 vCPUs (AMD EPYC, Intel Xeon).", "r²SCAN+rVV10 single point on a slab in our DFT code, with a search for lower electronic states, 2 runs (64 to 69 atoms): 346 to 397 s each on 16 vCPUs (Intel Xeon).", "optB88-vdW single point on a slab in our DFT code, with a search for lower electronic states, 2 runs (64 to 69 atoms): 47 to 72 s each on 16 vCPUs (Intel Xeon).", "RPBE single point on a slab in our DFT code, with a search for lower electronic states, 2 runs (64 to 69 atoms): 32 to 77 s each on 16 vCPUs (Intel Xeon).", "searches for saddles and their ends with a learned potential, and not DFT (69 atoms): 22 s on one shared H100.", "rev-vdW-DF2 force constants of an adsorbate by finite differences in our DFT code (69 atoms): 760 s on 16 vCPUs (Intel Xeon)."]}